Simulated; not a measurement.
{"molecule": "Sn(allyl)Me3", "what": "The cross section and rate for the ionisation of (allyl)trimethyltin by electrons, with its polarisability, in the gas", "formula": "C6H14Sn", "ligands": {"allyl": "allyl", "Me": "methyl"}, "about": "Each species is calculated as one molecule in vacuum, in its lowest form found. Molecules are chosen to fill series, and some have never been made.", "series": ["The ions of M(allyl)Me3, in the gas", "The ions of SnMe3X, in the gas"], "method": {"structure": "The lowest form found of the neutral, a singlet, from starts that the learned potential OrbMol-v2 proposed. It was relaxed in ωB97X-D3(BJ), in PySCF.", "cross_section": "The binary-encounter-Bethe (BEB) model of Kim and Rudd (Phys. Rev. A 50, 3954), a formula with no fitted constant, on the binding and kinetic energies of Hartree–Fock orbitals from PySCF 2.15.1. Those are in def2-TZVP. The level with the largest share (97%) of the orbital that ωB97X-D3(BJ)'s ion lacks is moved to ωB97M-V's vertical ionisation energy, as is any that lies above that, and the others keep Hartree–Fock's energies, which are often too deep. The rates depend strongly on those levels, so they're rougher than the peak. It's the total over all the ions that a collision gives, but leaves out excitation followed by autoionisation. Orbitals of like energies are listed together. Atoms beyond Ne have that basis uncontracted, and SBKJC core potentials, after Huo and Kim (Chem. Phys. Lett. 319, 576). Ionisation from those cores is left out.", "on_G₀W₀'s_levels": "The same sum, on ωB97X-D3(BJ)'s orbitals in that basis, with their binding energies from PySCF's G₀W₀ (density-fitted, by analytic continuation), and with no level moved. Each estimates a band of the photoelectron spectrum, without spin–orbit coupling, though beyond about 20 eV a real band often breaks up into satellites. Levels that DFT puts deeper than 40 eV only keep DFT's energies, and are marked so. A level's make-up is Löwdin's, in the free atoms' orbitals.", "dipole_and_polarisability": "ωB97M-V without its VV10 term, in PySCF, with all electrons in x2c-TZVPPall and diffuse functions. The polarisability is the electronic part alone, from the dipole in small static fields."}, "checks_against_measurements": ["On 13 measured peak cross sections of main-group molecules (etchants, CO2 and halides of Si, Ga, Ge and Sn), BEB on Hartree–Fock's levels is off by a mean of 1.54 Å² (20.6%), and it misses the limits that were set beforehand (20% in values, 50% in their differences, and 85% of those with the right sign). Its mean signed error is -9.8%, and its largest is 3.71 Å². Its differences between related molecules are 38% off, and 10 of the 11 that are clearly not zero have the right sign. On those 13, BEB on G₀W₀'s levels is off by 22.7%, and misses the limits too. On 7 more (alcohols, oxides of nitrogen and C2H2), which are too few to judge, the two are off by 12.5% and 20.6%, or 16.1% and 19.5% with a rough value for SiMe4.", "The rates, and the cross sections away from the peak, aren't checked.", "On 240 measured photoelectron bands up to 20 eV, of 50 small closed-shell molecules with no metal (matched in order), G₀W₀ is off by a mean of 0.24 eV (1.6%) and at most 1.0 eV, which passes the limit of 3% that was set beforehand. On 58 measured first bands of closed shells, many with heavy atoms, G₀W₀ is off by a mean of 0.15 eV (1.3%) and at most 0.5 eV, which passes the limit of 3% that was set beforehand. Radicals' aren't checked.", "On 16 measured polarisabilities (of hydrides, halides, three metallocenes and OsO4), ωB97M-V is off by a mean of 0.31 Å³ (3.6%), which passes the limit of 6% that was set beforehand, as do its trends. It had no case like this one, so this counts as unchecked."], "vertical_ionisation_energy_eV": {"ωB97M-V": 8.41, "PBE0-D3(BJ)": 8.22, "r²SCAN-D4": 8.1, "B2GP-PLYP-D3(BJ)": 8.37, "CCSD(T)": 8.56}, "Hartree–Fock_orbitals_[binding_eV,kinetic_eV,electrons]": [[8.8, 27.7, 2, "moved to the ionisation energy"], [10.6, 25.8, 4], [11.7, 26.6, 2], [13.3, 29.9, 2], [14.2, 30.2, 2], [14.6, 25.8, 6], [15.0, 24.3, 6], [15.8, 30.8, 2], [16.2, 18.4, 2], [17.2, 26.6, 2], [20.3, 32.1, 2], [24.7, 36.4, 2], [24.8, 32.6, 4], [25.6, 30.1, 2], [28.7, 38.8, 2], [305.2, 435.9, 12]], "BEB_cross_section_Å²": {"10 eV": 0.353, "12 eV": 1.17, "15 eV": 2.98, "20 eV": 7.7, "30 eV": 14.3, "50 eV": 19.5, "70 eV": 20.3, "100 eV": 19.5, "200 eV": 15.1, "500 eV": 8.67, "1000 eV": 5.21}, "its_peak": {"eV": 70, "Å²": 20.3}, "BEB_rate_coefficient_for_Maxwellian_electrons_m³_per_s": {"kT = 2 eV": {"value": 6.4e-16, "with_the_methods'_highest_and_lowest_ionisation_energies": [6e-16, 7.3e-16]}, "kT = 3 eV": {"value": 4.6e-15, "with_the_methods'_highest_and_lowest_ionisation_energies": [4.5e-15, 5e-15]}, "kT = 5 eV": {"value": 2.8e-14, "with_the_methods'_highest_and_lowest_ionisation_energies": [2.8e-14, 3e-14]}, "kT = 10 eV": {"value": 1.4e-13, "with_the_methods'_highest_and_lowest_ionisation_energies": [1.4e-13, 1.5e-13]}}, "on_G₀W₀'s_levels": {"G₀W₀_levels_[binding_eV,kinetic_eV,electrons,make-up]": [[8.7, 29.2, 2, "85% C 2p"], [10.1, 26.8, 4, "72% C 2p"], [11.1, 28.2, 2, "82% C 2p"], [12.4, 30.1, 2, "56% C 2p, 41% H 1s"], [13.2, 31.3, 2, "65% C 2p, 33% H 1s"], [13.8, 26.3, 6, "59% C 2p, 38% H 1s"], [14.1, 24.7, 6, "60% C 2p, 35% H 1s"], [14.5, 30.8, 2, "71% C 2p, 24% H 1s"], [15.1, 20.0, 2, "60% C 2p, 24% Sn 5s"], [15.8, 25.8, 2, "66% C 2p, 23% H 1s"], [18.3, 32.7, 2, "38% C 2p, 32% H 1s"], [21.6, 37.5, 2, "49% C 2s, 26% H 1s"], [21.8, 33.5, 4, "52% C 2s, 39% H 1s"], [22.4, 30.2, 2, "50% C 2s, 34% H 1s"], [24.6, 39.1, 2, "68% C 2s"], [279.2, 435.5, 12, "99% C 1s", "DFT's"]], "BEB_cross_section_Å²": {"10 eV": 0.257, "12 eV": 1.3, "15 eV": 3.71, "20 eV": 9.11, "30 eV": 16.4, "50 eV": 21.8, "70 eV": 22.5, "100 eV": 21.4, "200 eV": 16.5, "500 eV": 9.41, "1000 eV": 5.64}, "its_peak": {"eV": 68, "Å²": 22.5}, "BEB_rate_coefficient_for_Maxwellian_electrons_m³_per_s": {"kT = 2 eV": 7e-16, "kT = 3 eV": 5.3e-15, "kT = 5 eV": 3.3e-14, "kT = 10 eV": 1.7e-13}, "agreement": "Its first level, at 8.70 eV, is 3% above ωB97M-V's vertical ionisation energy without its spin–orbit shift. Its peak is 11% above that on Hartree–Fock's levels, and its rate at kT = 3 eV is 15% above theirs."}, "in_ωB97M-V": {"dipole_moment_D": 0.8, "mean_polarisability_Å³": 17.6}, "atoms_in_ωB97X-D3(BJ)_Å": "Sn 0.000 0.000 0.000; C -2.716 1.031 2.517; C -1.551 0.373 2.534; C -0.260 0.859 1.959; H -3.629 0.587 2.925; H -2.794 2.042 2.101; H -1.534 -0.639 2.962; H 0.597 0.571 2.587; H -0.255 1.955 1.850; C -0.245 -2.114 0.155; H 0.499 -2.544 0.842; H -0.124 -2.593 -0.829; H -1.249 -2.355 0.535; C -1.514 0.827 -1.252; H -2.488 0.760 -0.745; H -1.306 1.885 -1.467; H -1.578 0.284 -2.207; C 1.945 0.463 -0.750; H 2.090 1.553 -0.806; H 2.723 0.043 -0.096; H 2.080 0.045 -1.759", "run_times": ["ωB97X-D3(BJ) relaxations of a neutral species, with its vibrations, and its single points in four functionals and with spin–orbit coupling, and its ions at that structure, its Hartree–Fock orbitals and its dipole in small fields, in PySCF (21 atoms): 1,089 s on 8 vCPUs (AMD EPYC).", "ωB97X-D3(BJ) single points of a neutral and its cation, with the neutral's Hartree–Fock orbitals and G0W0 levels, in PySCF (21 atoms): 124 s on 8 vCPUs (AMD EPYC)."]}